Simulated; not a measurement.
{"formula": "SrBi2O6", "space_group": "P6_3/mcm", "property": "phonon spectrum", "method": {"name": "harmonic phonons by finite displacements in r²SCAN", "program": "The DFT code for the forces and phonopy 4.13 for the interpolation, with our own scripts for the force constants and sums", "known_error": "In our tests of r²SCAN on insulators without moments, the highest optical frequency at Γ, without any longitudinal shift, was typically 1.3% from the measured one (91 crystals) and the entropy at 298 K 1.2% (62), with nine in ten within about 6 and 4%, but one soft polar mode was 30% too low."}, "notes": ["The force constants are from frozen waves at 4 distinct wavevectors, on a superlattice that is at least 11 Å across.", "The LO–TO splitting is from Born charges and ε∞ found by perturbation theory with r²SCAN.", "The optical frequencies at Γ are without the shift of the longitudinal modes.", "The sums over the modes are given whether or not the crystal survives to each temperature, and leave out anharmonicity and thermal expansion.", "An instability between the calculated wavevectors could be missed, as could a weak one to a uniform strain.", "The Debye temperature is that of a Debye spectrum with the same mean frequency, and can lie far from the usual one, which rests on the sound waves.", "The dispersion's lines are in the reciprocal axes of the conventional cell, and run from Γ up to the wave that doubles the primitive cell. A point with * is interpolated, which is least sure for the lowest branches, and can make a real mode imaginary. At ζ = 0 the longitudinal modes have their shift for that direction.", "The vibrations are calculated without spin–orbit coupling, which can shift them with such heavy atoms.", "The remaining notes are on the crystal's structure and ground state.", "The gap in r²SCAN is typically 20 to 30% too narrow, by our tests."], "caution": "The crystal's structure or ground state is in some doubt; see the notes after the results.", "values": {"has_imaginary_modes": false, "highest_frequency_cm-1": 591, "optical_frequencies_at_gamma_cm-1": [40, 40, 78, 85, 92, 108, 108, 120, 120, 124, 153, 153, 166, 171, 171, 210, 214, 214, 219, 219, 222, 235, 235, 247, 247, 247, 264, 419, 419, 431, 431, 441, 441, 451, 451, 480, 480, 490, 495, 495, 498, 505, 562, 562, 565, 569, 569, 569, 575, 577, 578], "highest_longitudinal_frequency_at_gamma_cm-1": 586, "frequencies_at_zone_boundary_cm-1": {"A": [27, 27, 27, 27, 54, 54, 88, 88, 115, 115, 115, 115, 162, 162, 162, 162, 166, 166, 214, 214, 216, 216, 216, 216, 242, 242, 242, 242, 258, 258, 424, 424, 424, 424, 448, 448, 448, 448, 487, 487, 487, 487, 501, 501, 566, 566, 566, 566, 567, 567, 575, 575, 577, 577], "M": [43, 43, 59, 66, 72, 77, 96, 107, 111, 115, 118, 126, 130, 144, 146, 161, 162, 170, 184, 189, 200, 206, 206, 213, 222, 225, 250, 259, 300, 315, 418, 418, 424, 428, 465, 474, 475, 480, 488, 489, 490, 518, 518, 524, 526, 543, 546, 562, 571, 576, 576, 580, 585, 590], "L": [50, 50, 59, 59, 73, 73, 106, 106, 108, 108, 122, 122, 137, 137, 158, 158, 164, 164, 190, 190, 197, 197, 214, 214, 220, 220, 255, 255, 308, 308, 420, 420, 424, 424, 470, 470, 482, 482, 494, 494, 499, 499, 507, 507, 540, 540, 555, 555, 578, 578, 581, 581, 583, 583]}, "dispersion_cm-1": {"(ζ, 0, 0)": {"ζ = 0": [0, 0, 0, 40, 40, 78, 85, 92, 108, 108, 120, 124, 126, 153, 153, 166, 171, 171, 210, 214, 214, 219, 219, 222, 235, 235, 247, 247, 264, 301, 419, 419, 431, 431, 441, 441, 451, 480, 480, 490, 494, 495, 498, 505, 562, 562, 565, 569, 569, 569, 575, 577, 578, 586], "ζ = 1/4*": [31, 33, 41, 65, 78, 83, 85, 86, 108, 109, 115, 121, 123, 143, 149, 160, 173, 176, 196, 198, 206, 214, 216, 221, 225, 242, 247, 253, 285, 309, 418, 424, 429, 434, 445, 454, 473, 477, 489, 491, 496, 498, 506, 507, 542, 554, 560, 562, 572, 573, 574, 575, 587, 589], "ζ = 1/2": [43, 43, 59, 66, 72, 77, 96, 107, 111, 115, 118, 126, 130, 144, 146, 161, 162, 170, 184, 189, 200, 206, 206, 213, 222, 225, 250, 259, 300, 315, 418, 418, 424, 428, 465, 474, 475, 480, 488, 489, 490, 518, 518, 524, 526, 543, 546, 562, 571, 576, 576, 580, 585, 590]}, "(ζ, ζ, 0)": {"ζ = 0": [0, 0, 0, 40, 40, 78, 85, 92, 108, 108, 120, 124, 126, 153, 153, 166, 171, 171, 210, 214, 214, 219, 219, 222, 235, 235, 247, 247, 264, 301, 419, 419, 431, 431, 441, 441, 451, 480, 480, 490, 494, 495, 498, 505, 562, 562, 565, 569, 569, 569, 575, 577, 578, 586], "ζ = 1/3*": [65, 65, 67, 67, 77, 79, 93, 93, 109, 109, 117, 128, 139, 139, 147, 156, 156, 174, 179, 179, 207, 207, 214, 220, 225, 225, 239, 239, 307, 318, 400, 404, 453, 454, 465, 465, 478, 478, 485, 487, 487, 515, 515, 534, 534, 543, 552, 552, 563, 577, 577, 583, 583, 591], "ζ = 1/2": [43, 43, 59, 66, 72, 77, 96, 107, 111, 115, 118, 126, 130, 144, 146, 161, 162, 170, 184, 189, 200, 206, 206, 213, 222, 225, 250, 259, 300, 315, 418, 418, 424, 428, 465, 474, 475, 480, 488, 489, 490, 518, 518, 524, 526, 543, 546, 562, 571, 576, 576, 580, 585, 590]}, "(0, 0, ζ)": {"ζ = 0": [0, 0, 0, 40, 40, 78, 85, 92, 108, 108, 120, 120, 153, 153, 163, 166, 171, 171, 212, 214, 214, 219, 219, 222, 235, 235, 247, 247, 247, 264, 419, 419, 431, 431, 441, 441, 451, 451, 480, 480, 495, 495, 498, 505, 562, 562, 565, 569, 569, 569, 574, 575, 577, 578], "ζ = 1/4*": [14, 14, 29, 36, 36, 72, 86, 91, 111, 111, 119, 119, 155, 155, 164, 167, 168, 168, 212, 215, 215, 218, 218, 218, 238, 238, 246, 246, 251, 263, 420, 420, 428, 428, 444, 444, 450, 450, 482, 482, 492, 492, 499, 504, 563, 563, 566, 568, 568, 568, 575, 575, 577, 578], "ζ = 1/2": [27, 27, 27, 27, 54, 54, 88, 88, 115, 115, 115, 115, 162, 162, 162, 162, 166, 166, 214, 214, 216, 216, 216, 216, 242, 242, 242, 242, 258, 258, 424, 424, 424, 424, 448, 448, 448, 448, 487, 487, 487, 487, 501, 501, 566, 566, 566, 566, 567, 567, 575, 575, 577, 577]}}, "density_of_states": {"bin_width_cm-1": 40, "percent_of_modes": [1, 9, 11, 8, 9, 11, 4, 3, 0, 0, 6, 7, 12, 6, 13]}, "mean_frequency_cm-1": 314, "mean_frequency_by_element_cm-1": {"Sr": 120, "Bi": 153, "O": 400}, "debye_temperature_of_the_mean_frequency_K": 602, "widest_gap_cm-1": 82, "branch_groups": [{"branches": 30, "range_cm-1": [0, 318], "kinetic_energy_percent": {"O": 43, "Bi": 37, "Sr": 20}}, {"branches": 24, "range_cm-1": [400, 591], "kinetic_energy_percent": {"O": 96}}], "zero_point_energy_meV_per_atom": 58.4, "vibrational_free_energy_meV_per_atom": {"50 K": 58, "100 K": 55, "200 K": 43, "298 K": 23, "600 K": -78, "1000 K": -266}, "vibrational_entropy_J_per_K_mol_atoms": {"50 K": 2.6, "100 K": 7.4, "200 K": 16.3, "298 K": 23.6, "600 K": 39.0, "1000 K": 51.2}, "isochoric_heat_capacity_J_per_K_mol_atoms": {"50 K": 4.6, "100 K": 9.6, "200 K": 16.3, "298 K": 19.9, "600 K": 23.5, "1000 K": 24.4}, "isochoric_specific_heat_at_298_K_J_per_g_K": 0.298, "mean_on_site_force_constant_N_per_m": {"Sr": 85, "Bi": 468, "O": 175}, "rms_displacement_along_one_axis_at_298_K_Å": {"Sr": 0.094, "Bi": 0.081, "O": 0.105}, "rms_displacement_along_one_axis_at_0_K_Å": {"Sr": 0.042, "Bi": 0.03, "O": 0.06}, "rms_displacement_by_axis_at_298_K_Å": {"Sr": {"c": 0.085, "perpendicular to c": 0.098}, "Bi": {"c": 0.092, "perpendicular to c": 0.075}, "O": {"c": 0.107, "perpendicular to c": 0.104}}}, "structure": {"cell": {"a": 5.547, "c": 10.947}, "sites": [["Sr", "2a", 0, 0, 0.25], ["Bi", "4d", "1/3", "2/3", 0], ["O", "12k", 0.3694, 0, 0.1068]], "relaxed_in": "r²SCAN", "starting_structure": "a guess, made by putting other elements into another crystal's structure, and relaxing or resizing it with learned potentials"}, "ground_state": {"method": "r²SCAN", "program": "dft", "energy_above_hull_meV_per_atom": 31, "magnetic_order": "none"}, "notes_on_the_results": {"notes": ["The zone's boundary is listed only where a wave doubles the cell. The softest mode there has 74% of its kinetic energy on Bi and 17% on O, and moves the atoms mostly perpendicular to c.", "The remaining notes are on the crystal's structure and ground state.", "Another structure of this formula, a measured one (COD 1544910) in space group P-31m, lies 10 meV per atom below the crystal."]}, "run_times": {"this_property": ["r²SCAN single point (18 atoms, 144 k-points): 14 s on 4 vCPUs (AMD EPYC).", "r²SCAN single point, 27 runs: from 16 s (18 atoms, 144 k-points) to 81 s (36 atoms, 72 k-points) on 16 vCPUs, summing to 19 min.", "r²SCAN DFPT permittivity and Born charges with their ground state (18 atoms, 75 k-points, further k-points of its own for the field's response): 27 s on 16 vCPUs (AMD EPYC).", "phonopy, phonon spectrum and thermal properties from given force constants (18 atoms): 4 s on 4 vCPUs (AMD EPYC).", "phonopy, phonon density of states from given force constants (18 atoms): 2 s on 4 vCPUs (AMD EPYC).", "phonopy, phonon dispersion from given force constants (18 atoms): 2 s on 4 vCPUs (AMD EPYC).", "Together these used 5.2 vCPU-hours."]}}